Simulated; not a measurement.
{"formula": "Mg6Ag10Zn", "space_group": "P-31m", "property": "electric field gradients and quadrupole couplings", "method": {"name": "r²SCAN", "program": "dft", "known_error": "In our tests on 74 crystals, 83 quadrupole couplings of various elements lay typically 10% from the measured ones, and within 25% four times in five, though small ones can be far off."}, "notes": ["The gradients are for atoms at rest. Vzz is the tensor's principal value of largest size. A coupling is the size of eQVzz/h, for the isotope's tabulated quadrupole moment Q (Stone, IAEA, INDC(NDS)-0833, 2021). A site's number counts its element's sites in the structure's order."], "caution": "Some of these results are doubtful; see the notes after them.", "structure": {"cell": {"a": 7.946, "c": 5.618}, "sites": [["Mg", "6k", 0.3513, 0, 0.1802], ["Ag", "2c", "1/3", "2/3", 0], ["Ag", "2d", "1/3", "2/3", 0.5], ["Ag", "6k", 0.2979, 0, 0.6697], ["Zn", "1a", 0, 0, 0]], "relaxed_in": "r²SCAN", "starting_structure": "a calculated one from the Alexandria database"}, "values": {"sites": {"Mg": {"Vzz_1e21_V_per_m2": 0.6, "asymmetry": 0.02, "isotope": "25Mg", "quadrupole_coupling_size_MHz": 2.88, "highest_NQR_line_MHz": 0.864}, "Ag1": {"Vzz_1e21_V_per_m2": -5.67, "asymmetry": 0.0}, "Ag2": {"Vzz_1e21_V_per_m2": -1.92, "asymmetry": 0.0}, "Ag3": {"Vzz_1e21_V_per_m2": -3.1, "asymmetry": 0.81}, "Zn": {"Vzz_1e21_V_per_m2": 3.06, "asymmetry": 0.0, "Vzz_axis": "along c", "isotope": "67Zn", "quadrupole_coupling_size_MHz": 9.01, "highest_NQR_line_MHz": 2.7}}}, "ground_state": {"method": "r²SCAN", "program": "dft", "energy_above_hull_meV_per_atom": 88, "magnetic_order": "none"}, "notes_on_the_results": {"notes": ["At Mg, Ag1, Ag2 and Ag3, a coarser mesh of k-points may change the gradient by up to a quarter, or by 0.04 × 10²¹ V/m² where it is small.", "Where the asymmetry is near 1, Vzz's sign and axis say little."]}, "run_times": {"this_property": ["r²SCAN single point with electric field gradients, 2 runs (17 atoms): 16 s (324 k-points) and 36 s (768 k-points) on 16 vCPUs (Intel Xeon)."]}}